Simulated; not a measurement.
{"formula": "RbPbSbBr6", "space_group": "P312", "property": "electric field gradients and quadrupole couplings", "method": {"name": "r²SCAN+rVV10", "program": "dft", "known_error": "In our tests on 74 crystals, 83 quadrupole couplings of various elements lay typically 10% from the measured ones, and within 25% four times in five, though small ones can be far off."}, "notes": ["The gradients are for atoms at rest. Vzz is the tensor's principal value of largest size. A coupling is the size of eQVzz/h, for the isotope's tabulated quadrupole moment Q (Stone, IAEA, INDC(NDS)-0833, 2021).", "Spin–orbit coupling is left out, which can move the gradients at and beside Pb and Sb. In our tests it moved some heavy elements' by next to nothing, and Bi's in Bi₂Se₃ by over half.", "We haven't compared a gradient at Pb with measurement, so the known error doesn't cover it.", "The remaining notes are on the crystal's structure and ground state.", "Without spin–orbit coupling, the gap in r²SCAN+rVV10 of a halide of Tl or Pb is typically about 10% too narrow.", "With spin–orbit coupling a gap in r²SCAN+rVV10 is usually too narrow, so it needn't be nearer the real one than the gap without."], "caution": "Some of these results are doubtful; see the notes after them.", "structure": {"cell": {"a": 7.559, "c": 7.058}, "sites": [["Rb", "1a", 0, 0, 0], ["Pb", "1d", "1/3", "2/3", 0.5], ["Sb", "1f", "2/3", "1/3", 0.5], ["Br", "6l", 0.3839, 0.0208, 0.2609]], "relaxed_in": "r²SCAN+rVV10", "starting_structure": "a calculated one from the Alexandria database"}, "values": {"sites": {"Rb": {"Vzz_1e21_V_per_m2": 0.036, "asymmetry": 0.0, "isotope": "87Rb", "quadrupole_coupling_size_MHz": 0.116, "highest_NQR_line_MHz": 0.058}, "Pb": {"Vzz_1e21_V_per_m2": 2.39, "asymmetry": 0.0}, "Sb": {"Vzz_1e21_V_per_m2": -0.069, "asymmetry": 0.0, "isotope": "121Sb", "quadrupole_coupling_size_MHz": 0.906, "highest_NQR_line_MHz": 0.272}, "Br": {"Vzz_1e21_V_per_m2": 19.5, "asymmetry": 0.85, "Vzz_axis": "towards a neighbouring Sb", "isotope": "79Br", "quadrupole_coupling_size_MHz": 145, "highest_NQR_line_MHz": 80.9}}}, "ground_state": {"method": "r²SCAN+rVV10", "program": "dft", "energy_above_hull_meV_per_atom": 54, "magnetic_order": "none"}, "notes_on_the_results": {"notes": ["By Löwdin's projections, Br's p orbital along the axis of Vzz holds 1.68 electrons, and the two across it 1.88 each on average. These counts move charge from anions to cations, so they compare only between sites with like neighbours, and to about 0.03 electron. In our tests an imbalance of under 0.2 electron followed the gradient poorly.", "Where the asymmetry is near 1, Vzz's sign and axis say little."]}, "run_times": {"this_property": ["r²SCAN+rVV10 single point with electric field gradients (9 atoms, 150 k-points): 26 s on 4 vCPUs (Intel Xeon).", "r²SCAN+rVV10 single point (9 atoms, 150 k-points): 48 s on 4 vCPUs (Intel Xeon).", "Together these used 4.9 vCPU-minutes."]}}